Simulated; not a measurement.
{"formula": "RbF", "space_group": "Fm-3m", "property": "relaxed structure and ground state", "method": {"name": "PBE", "program": "dft", "in_general": "The crystal is relaxed with density functional theory in a plane-wave PAW code, using PBE, a GGA functional, with spin. DFT starts from a learned potential's guess (PET-MAD or PET-OMat) where that lies near the starting structure, and from the starting structure too where the guess goes far. A few collinear magnetic orders are tried wherever a moment survives, and the relaxation keeps the starting symmetry unless such an order lowers it. All this is at 0 K, for perfectly ordered crystals, without zero-point energy, spin–orbit coupling, a Hubbard U or long-range dispersion forces."}, "values": {"volume_Å3_per_atom": 23.69, "density_g_per_cm3": 3.66, "formation_energy_eV_per_atom": -2.649, "band_gap_eV": 5.51, "least_direct_gap_eV": 5.55, "magnetic_order": "none"}, "structure": {"cell": {"a": 5.744}, "sites": [["Rb", "4a", 0, 0, 0], ["F", "4b", 0.5, 0.5, 0.5]], "relaxed_in": "PBE", "starting_structure": "a measured one from the Crystallography Open Database", "before_relaxation": {"space_group": "Fm-3m", "cell": {"a": 5.64}, "sites": [["Rb", "4a", 0, 0, 0], ["F", "4b", 0.5, 0.5, 0.5]]}}, "measured": ["Measured at an unlisted temperature: a = 5.640 Å (Wyckoff, Crystal Structures, volume 1, 1963; COD 9008708). The relaxed volume is 5.6% larger."], "notes_on_the_results": {"notes": ["Relaxed RbF: space group Fm-3m, 2 atoms in the primitive cell, 23.69 Å³ per atom, 3.66 g/cm³", "Neighbours: Rb has 6 F at 2.87 Å [RbF₆ octahedron]. F has 6 Rb at 2.87 Å.", "Formation energy: −2.649 eV per atom, from bcc Rb (space group Im-3m) and F₂ molecules.", "Magnetism: no moments survive from a start with parallel spins.", "Band gap (PBE): 5.51 eV, indirect, from X to Γ. The least direct gap is 5.55 eV, at Γ."]}, "run_times": {"this_calculation": ["PBE single point, 2 runs (2 atoms): 1 s (6×6×6 k-mesh, spin-polarised) and 1 s (9×9×9 k-mesh) on 4 vCPUs (Intel Xeon).", "PBE relaxation (2 atoms, 6×6×6 k-mesh, 5 steps): 3 s on 4 vCPUs (Intel Xeon).", "PBE single point with band energies, 2 runs (2 atoms, 6×6×6 k-mesh): 1 s (bands at 52 k-points) and 1 s (bands at 5 k-points) on 4 vCPUs (AMD EPYC).", "Together these used 28 vCPU-seconds."]}}